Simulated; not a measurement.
{"formula": "Nb5V5Si6", "space_group": "Pm", "property": "magnetic ground state among collinear orders", "method": {"name": "r²SCAN", "program": "dft", "known_error": "On metals of V to Ni other than oxides and halides in our tests, it told rightly whether a magnet has a net moment or is an antiferromagnet in 82 of 96, made strong magnets' net moments 14% too large on average, and gave moments to 13 of 22 that have no magnetic order. Its competing phases and elements may have used any of our builds. Put on one zero, their energies agreed within 0.13 meV per atom in nine of ten, but about one magnetic run in fifty ended in another state."}, "notes": ["The moments are spins alone, and a site's is that within a sphere whose radius is about 0.4 of its atom's shortest bond.", "A label such as Nb3 counts that element's sites, in the structure's order.", "The polarisation is averaged over about 0.1 eV.", "Moments that are too large can reverse the polarisation's sign, as they do in iron.", "In our tests r²SCAN made most magnetic metals' net moments too large, a few by over half. A weak moment can be several times too large, and even a large one may not be real."], "caution": "Some of these results are doubtful; see the notes after them.", "values": {"magnetic_order": "ferromagnetic", "kind_of_order_is_decided_in_this_method": false, "net_moment_μB_per_formula_unit": 1.31, "magnetisation_T": 0.066, "site_moments_μB": {"Nb3": 0.06, "Nb4": 0.04, "V1": 1.04, "V3": -0.05}, "spin_polarisation_at_fermi_level_percent": 8, "list_of_orders": [{"order": "parallel spins", "energy_meV_per_magnetic_atom": 0}, {"order": "spins opposed in none of the V–V pairs at 4.95 Å, half at 7.32 Å and all at 7.40 Å", "energy_meV_per_magnetic_atom": 6.1}, {"order": "spins opposed in all of the V–V pairs at 4.95 Å, none at 7.32 Å and none at 7.40 Å", "energy_meV_per_magnetic_atom": 12.7}, {"order": "spins opposed in none of the V–V pairs at 4.95 Å, half at 7.32 Å and none at 7.40 Å", "energy_meV_per_magnetic_atom": 16.1}]}, "structure": {"cell": {"a": 7.21, "b": 4.944, "c": 7.399, "beta": 118.85}, "sites": [["Nb", "1a", 0, 0, 0], ["Nb", "1a", 0.2229, 0, 0.7549], ["Nb", "1a", 0.477, 0, 0.2559], ["Nb", "1b", 0.2211, 0.5, 0.2553], ["Nb", "1b", 0.4414, 0.5, 0.0037], ["V", "1b", 0.9652, 0.5, 0.7487], ["V", "2c", 0.5532, 0.2504, 0.6696], ["V", "2c", 0.8874, 0.2504, 0.3327], ["Si", "1a", 0.2213, 0, 0.4055], ["Si", "1a", 0.6314, 0, 0.0018], ["Si", "1a", 0.8206, 0, 0.6009], ["Si", "1b", 0.2143, 0.5, 0.6032], ["Si", "1b", 0.6301, 0.5, 0.4122], ["Si", "1b", 0.8151, 0.5, 0.9971]], "relaxed_in": "r²SCAN", "starting_structure": "a calculated one from the Alexandria database"}, "ground_state": {"method": "r²SCAN", "program": "dft", "energy_above_hull_meV_per_atom": 26}, "notes_on_the_results": {"notes": ["By their coarse meshes of k-points, the list's energies can be several meV off.", "The crystal's relaxation began in space group Amm2 with 16 atoms in the primitive cell, and didn't keep that symmetry.", "The magnetic order is undecided, since the lowest states are too close to rank with confidence. One of them has opposed spins and no net moment, and the values are for another.", "This is the lowest state found from eight collinear starts. The list's distances and energies, per magnetic atom, are from rougher runs with fewer k-points, on the structure to which parallel spins first relaxed. With the two compared states relaxed and with the full k-points, the best other state lies within 0.1 meV per magnetic atom of it. The list leaves out further states, from +18.4 up. The atoms that count as magnetic here are 1/5 of the V.", "Parallel spins gain 10.8 meV per magnetic atom by a distortion that changes the crystal's symmetry, to which an opposed order led, and the comparison allows for that."]}}